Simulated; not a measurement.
{"formula": "Mn12O7F17", "space_group": "P1", "property": "relaxed structure and formation energy", "method": {"name": "r²SCAN+U (U = 1.7 eV on Mn)", "program": "dft", "known_error": "On oxides and halides with a U in our tests, it missed measured formation enthalpies by 0.03 eV per atom and volumes by 1% on average. Its competing phases and elements may have used any of our builds. Put on one zero, their energies agreed within 0.13 meV per atom in nine of ten, but about one magnetic run in fifty ended in another state."}, "notes": ["A learned potential took the relaxation's first steps, and DFT finished it. No distortion of lower symmetry was looked for, except any that an order of spins or orbitals brings, so the crystal may be unstable against one.", "The hull is built from a list of measured and predicted phases of these elements, in the same method. Most of those were relaxed by a learned potential and then loosely by DFT, which in a few left the potential's cell as it was.", "The energies of the metals with a U, and of O₂, F₂ and Cl₂, each have a shift that is fitted to measured formation enthalpies.", "In our tests on fluorides of Cr and Co, the method favoured the metal's higher valence by about 0.2 eV per metal atom, which bears on the energy above the hull.", "A label such as Mn1 counts that element's sites, in the structure's order.", "The formation energy is relative to Mn's fitted energy, O₂'s fitted energy and F₂'s fitted energy.", "Its gap is called direct or indirect in the zone of the magnetic cell, which is twice as large as the crystal's primitive cell and folds its bands.", "In our tests on five chlorides and bromides, the gap in r²SCAN with a U was up to 1.5 eV too narrow. We have tested no fluoride, whose gap may be several eV too narrow.", "r²SCAN+U can choose the wrong magnetic order, or give one to a crystal that really has none."], "caution": "Some of these results are doubtful; see the notes after them.", "values": {"formation_energy_eV_per_atom": -2.576, "energy_above_hull_meV_per_atom": 52, "band_gap_eV": 0.49, "gap_is_direct": false, "least_direct_gap_eV": 0.6, "density_g_per_cm3": 4.35, "volume_Å3_per_atom": 11.59, "magnetic_order": "antiferromagnetic", "kind_of_order_is_decided_in_this_method": true, "net_moment_μB_per_formula_unit": 0.0, "dimensions_of_bonding": 3, "is_polar": true, "nearest_neighbours_Å": {"Mn–O": 1.84, "Mn–F": 1.95}, "neighbours": {"Mn1, Mn2, Mn7, Mn8 and Mn9": "2 O at 1.88 to 1.93 Å and 4 F at 1.95 to 2.30 Å [MnO₂F₄ octahedron, uneven bonds, angles 78 to 104°]", "Mn3": "3 O (1 at 1.88, 1 at 1.90 and 1 at 1.96 Å) and 3 F (1 at 1.96, 1 at 2.26 and 1 at 2.30 Å) [MnO₃F₃ octahedron, uneven bonds, angles 77 to 98°]", "Mn4": "2 O at 1.95 and 2.01 Å and 4 F at 2.08 to 2.17 Å [MnO₂F₄ octahedron, angles 78 to 108°]", "Mn5, Mn6, Mn10 and Mn12": "5 F at 2.02 to 2.24 Å and 1 O at 2.06 to 2.07 Å [MnF₅O octahedron, uneven bonds, angles 74 to 113°]", "Mn11": "2 O at 1.84 and 1.91 Å and 4 F at 1.96 to 2.23 Å [MnO₂F₄ octahedron, uneven bonds, angles 79 to 100°]", "O1": "3 Mn (1 at 1.84, 1 at 1.88 and 1 at 1.95 Å)", "O2, O3, O4, O5 and O7": "3 Mn at 1.88 to 2.07 Å", "O6": "3 Mn (1 at 1.91, 1 at 1.92 and 1 at 1.96 Å)", "F1, F5 and F13": "3 Mn at 2.02 to 2.30 Å", "F2, F3, F10, F11 and F12": "3 Mn at 1.96 to 2.16 Å", "F4 and F14": "3 Mn at 2.13 to 2.27 Å", "F6, F7, F8, F15, F16 and F17": "3 Mn at 1.95 to 2.24 Å", "F9": "3 Mn (1 at 2.08, 1 at 2.12 and 1 at 2.26 Å)"}, "shortest_distances_of_other_pairs_Å": {"Mn–Mn": 2.87}, "lowest_mixture_of_other_formulas": [{"formula": "MnF2", "space_group": "P4_2/mnm", "share_of_atoms": 0.708, "formation_energy_eV_per_atom": -2.953, "structure_is_from": "the Materials Project"}, {"formula": "MnO2", "space_group": "P4_2/mnm", "share_of_atoms": 0.292, "formation_energy_eV_per_atom": -1.836, "structure_is_from": "the Materials Project"}], "energy_above_that_mixture_meV_per_atom": 52}, "structure": {"cell": {"a": 4.737, "b": 5.645, "c": 15.68, "alpha": 89.37, "beta": 89.47, "gamma": 84.47}, "sites": [["Mn", "1a", 0, 0, 0], ["Mn", "1a", 0.0083, 0.0064, 0.6654], ["Mn", "1a", 0.0205, 0.0142, 0.3274], ["Mn", "1a", 0.4704, 0.8363, 0.1587], ["Mn", "1a", 0.4914, 0.8413, 0.8196], ["Mn", "1a", 0.5034, 0.8493, 0.4838], ["Mn", "1a", 0.5091, 0.5069, 0.6623], ["Mn", "1a", 0.5036, 0.517, 0.3268], ["Mn", "1a", 0.5071, 0.5047, -0.0001], ["Mn", "1a", 0.9961, 0.3423, 0.8436], ["Mn", "1a", 0.993, 0.3087, 0.1765], ["Mn", "1a", 1.0007, 0.3478, 0.5072], ["O", "1a", 0.2163, 0.0575, 0.2244], ["O", "1a", 0.2797, 0.7701, 0.71], ["O", "1a", 0.281, 0.7744, 0.376], ["O", "1a", 0.2811, 0.7733, 0.0481], ["O", "1a", 0.7838, 0.2739, 0.6178], ["O", "1a", 0.7752, 0.2793, 0.2784], ["O", "1a", 0.7771, 0.2667, 0.9532], ["F", "1a", 0.2347, 0.2778, 0.0696], ["F", "1a", 0.2485, 0.0552, 0.5636], ["F", "1a", 0.247, 0.0513, 0.901], ["F", "1a", 0.2666, 0.2666, 0.7315], ["F", "1a", 0.276, 0.2786, 0.3969], ["F", "1a", 0.2763, 0.5468, 0.221], ["F", "1a", 0.3061, 0.5487, 0.8887], ["F", "1a", 0.3177, 0.5495, 0.552], ["F", "1a", 0.7312, 0.7737, 0.2643], ["F", "1a", 0.7427, 0.5506, 0.7643], ["F", "1a", 0.7356, 0.5331, 0.1111], ["F", "1a", 0.7507, 0.5576, 0.4281], ["F", "1a", 0.7594, 0.7595, 0.9345], ["F", "1a", 0.7677, 0.7727, 0.5973], ["F", "1a", 0.7826, 0.0344, 0.1058], ["F", "1a", 0.8153, 0.043, 0.7774], ["F", "1a", 0.8218, 0.0517, 0.4375]], "relaxed_in": "r²SCAN+U (U = 1.7 eV on Mn)", "before_relaxation": {"source": "a calculated one from the Materials Project", "space_group": "P1", "cell": {"a": 4.809, "b": 5.775, "c": 15.963, "alpha": 89.46, "beta": 89.42, "gamma": 84.77}, "sites": [["Mn", "1a", 0, 0, 0], ["Mn", "1a", 0.0008, 0.001, 0.6653], ["Mn", "1a", 0.0208, 0.0071, 0.3265], ["Mn", "1a", 0.4748, 0.8294, 0.1591], ["Mn", "1a", 0.4901, 0.8267, 0.821], ["Mn", "1a", 0.4989, 0.8325, 0.4853], ["Mn", "1a", 0.5019, 0.5023, 0.6624], ["Mn", "1a", 0.5046, 0.5087, 0.3269], ["Mn", "1a", 0.5083, 0.5047, 0.0001], ["Mn", "1a", 0.995, 0.3309, 0.8418], ["Mn", "1a", 0.9961, 0.3047, 0.1754], ["Mn", "1a", 0.9966, 0.3293, 0.506], ["O", "1a", 0.2171, 0.0495, 0.2226], ["O", "1a", 0.2747, 0.7674, 0.7112], ["O", "1a", 0.2815, 0.7691, 0.3759], ["O", "1a", 0.2826, 0.7745, 0.0488], ["O", "1a", 0.777, 0.2689, 0.6164], ["O", "1a", 0.7781, 0.2717, 0.2781], ["O", "1a", 0.7794, 0.2679, 0.9523], ["F", "1a", 0.2351, 0.2777, 0.0672], ["F", "1a", 0.2388, 0.0434, 0.5612], ["F", "1a", 0.2392, 0.0429, 0.8974], ["F", "1a", 0.2511, 0.266, 0.7291], ["F", "1a", 0.2627, 0.2742, 0.3961], ["F", "1a", 0.2791, 0.5412, 0.2204], ["F", "1a", 0.2958, 0.5428, 0.8892], ["F", "1a", 0.2976, 0.5435, 0.5528], ["F", "1a", 0.7291, 0.7672, 0.2645], ["F", "1a", 0.7364, 0.5429, 0.7661], ["F", "1a", 0.7398, 0.5351, 0.1112], ["F", "1a", 0.7397, 0.5428, 0.4315], ["F", "1a", 0.7502, 0.7611, 0.935], ["F", "1a", 0.7508, 0.7686, 0.5989], ["F", "1a", 0.7772, 0.0368, 0.1053], ["F", "1a", 0.7979, 0.0412, 0.7765], ["F", "1a", 0.8105, 0.0389, 0.4362]]}}, "notes_on_the_results": {"notes": ["Through its 1 to 3 O and 3 to 5 F, each Mn shares edges with 2 Mn, and corners with 8 Mn (Mn–O/F–Mn 116 to 138°).", "No other structure of this formula was found to lie lower.", "Occupations of the d shells' natural orbitals, out of 1 for each spin, with U = 1.7 eV on Mn: Mn1, majority 1.00, 0.99 × 2, 0.98, 0.53 and minority 0.20, 0.09, 0.08, 0.07, 0.04; Mn2, majority 1.00, 0.99 × 3, 0.52 and minority 0.21, 0.09, 0.08, 0.07, 0.04; Mn3, majority 1.00, 0.99 × 2, 0.98, 0.51 and minority 0.23, 0.10, 0.08, 0.07, 0.05; Mn4, majority 1.00, 0.99 × 2, 0.97, 0.84 and minority 0.11, 0.08, 0.04 × 2, 0.03. Other sites are left out.", "The electrons with a U may settle in several states, and this is the lowest that a search found in this cell."]}, "run_times": {"relaxation_and_ground_state": ["The learned potential PET-OMat, first guess at the structure, which DFT may not use (36 atoms): 8 s on 4 vCPUs (AMD EPYC).", "r²SCAN+U single point, 62 runs (spin-polarised): from 17 s (36 atoms, 32 k-points, light settings) to 3.4 min (72 atoms, 48 k-points) on 16 vCPUs, summing to 53 min.", "r²SCAN+U search for the lowest filling of the orbitals, 2 runs (spin-polarised, light settings): 26 s (72 atoms, 4 k-points) and 68 s (36 atoms, 9 k-points) on 16 vCPUs (Intel Xeon).", "r²SCAN+U relaxation, 8 runs (spin-polarised): from 1.8 min (36 atoms, 50 k-points, 7 steps) to 11 min (72 atoms, 60 k-points, 8 steps) on 16 vCPUs (Intel Xeon), summing to 33 min.", "r²SCAN+U single point with band energies, 2 runs (72 atoms, 48 k-points, spin-polarised): 3.8 min (bands at 21 k-points) and 4.4 min (bands at 76 k-points) on 16 vCPUs (Intel Xeon).", "Together these used 26 vCPU-hours."]}}